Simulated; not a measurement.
{"formula": "Ba3TiS5", "space_group": "I4/mcm", "property": "Seebeck coefficient against doping and temperature", "of": {"carriers": "holes"}, "method": {"name": "Boltzmann equation at a constant relaxation time, on HSE06's bands with spin–orbit coupling, as our own script fitted them to its levels and r²SCAN's", "program": "The DFT code and BoltzTraP2 26.3.1"}, "notes": ["BoltzTraP2 interpolated the bands from 83 k-points that symmetry leaves distinct, and misses further points near the edges by about 3 meV.", "Each mass is that of one parabolic band with as many holes and the same conductivity or Seebeck coefficient.", "The values without an axis are for grains of all orientations side by side.", "While one sign of carrier conducts, the coefficient depends on how the relaxation time changes with energy, and not on its length. The second set of values has scattering in proportion to the density of states, which in doped crystals missed measurements by more, nearly always falling short, and sometimes had the wrong sign.", "Doping only moves the Fermi level in the static crystal's bands, which is crude at 10²¹ per cm³. Phonon drag and polarons are left out, and whether the crystal can be so doped or so heated isn't calculated.", "The remaining notes are on the crystal's structure and ground state.", "The gap in r²SCAN+rVV10 is typically 20 to 30% too narrow, by our tests."], "caution": "Some of these results are doubtful; see the notes after them.", "structure": {"cell": {"a": 8.421, "c": 13.869}, "sites": [["Ba", "4a", 0, 0, 0.25], ["Ba", "8h", 0.1612, 0.6612, 0], ["Ti", "4b", 0, 0.5, 0.25], ["S", "4c", 0, 0, 0], ["S", "16l", 0.1492, 0.6492, 0.3478]], "relaxed_in": "r²SCAN+rVV10", "starting_structure": "a measured one from the Crystallography Open Database"}, "values": {"net_doping_per_cm3": [1e+18, 1e+19, 1e+20, 1e+21], "seebeck_coefficient_microvolt_per_K": {"300 K": [467, 274, 118, 55], "600 K": [595, 399, 221, 96], "900 K": [676, 478, 288, 127]}, "seebeck_coefficient_with_scattering_by_density_of_states_microvolt_per_K": {"300 K": [407, 215, 57, -9], "600 K": [500, 304, 119, -3], "900 K": [569, 371, 180, 25]}, "seebeck_coefficient_by_axis_microvolt_per_K": {"a": {"300 K": [469, 276, 128, 67], "600 K": [615, 420, 244, 113], "900 K": [700, 503, 312, 146]}, "c": {"300 K": [466, 272, 113, 43], "600 K": [581, 385, 204, 79], "900 K": [656, 458, 268, 107]}}, "conductivity_over_relaxation_time_1e18_per_ohm_m_s": {"300 K": [0.041, 0.41, 3.8, 26], "600 K": [0.035, 0.34, 3.2, 22], "900 K": [0.026, 0.26, 2.4, 18]}, "conductivity_over_relaxation_time_by_axis_1e18_per_ohm_m_s": {"a": {"300 K": [0.023, 0.23, 2.2, 19], "600 K": [0.021, 0.21, 2.0, 17], "900 K": [0.017, 0.17, 1.7, 14]}, "c": {"300 K": [0.077, 0.77, 7.2, 38], "600 K": [0.062, 0.61, 5.6, 32], "900 K": [0.043, 0.42, 4.0, 26]}}, "fermi_level_below_the_valence_band_top_eV": {"300 K": [-0.07, -0.01, 0.09, 0.25], "600 K": [-0.22, -0.1, 0.04, 0.23], "900 K": [-0.4, -0.22, -0.04, 0.19]}, "conductivity_mass_in_electron_masses": {"300 K": [0.69, 0.69, 0.74, 1.1], "600 K": [0.82, 0.82, 0.88, 1.3], "900 K": [1.1, 1.1, 1.2, 1.6]}, "seebeck_mass_in_electron_masses": {"300 K": [0.81, 0.82, 0.96, 1.9], "600 K": [1.1, 1.1, 1.2, 1.7], "900 K": [1.4, 1.4, 1.4, 1.6]}, "highest_power_factor_over_relaxation_time_1e10_W_per_m_K2_s": {"300 K": 8.5, "600 K": 22, "900 K": 31}, "doping_at_that_power_factor_per_cm3": {"300 K": 5e+20, "600 K": 5e+20, "900 K": 6e+20}, "seebeck_coefficient_at_that_power_factor_microvolt_per_K": {"300 K": 72, "600 K": 126, "900 K": 162}, "with_a_coefficient_of_at_least_100_microvolt_per_K": {"highest_power_factor_over_relaxation_time_1e10_W_per_m_K2_s": {"300 K": 6.2}, "doping_at_that_power_factor_per_cm3": {"300 K": 2e+20}, "seebeck_coefficient_at_that_power_factor_microvolt_per_K": {"300 K": 101}}, "gap_of_these_bands_eV": 2.21}, "ground_state": {"method": "r²SCAN+rVV10", "program": "dft", "energy_above_hull_meV_per_atom": 0, "magnetic_order": "none"}, "notes_on_the_results": {"notes": ["The bands are r²SCAN's, corrected by a fit to HSE06's own levels at 34 k-points. Near the edges the fit misses a point that is left out of it by about 4 meV, on average.", "The bands have a gap of 2.21 eV, against a gap of 1.68 eV in r²SCAN with spin–orbit coupling.", "Within 0.3 eV of their top, the valence bands have maxima at the zone-boundary point k = (0, 0, 1) (one valley), at the zone-boundary point k = (0.5, 0.5, 0) (2 valleys, 0.16 eV lower) and at a point near k = (0.23, 0.23, 0.93) (4 valleys, 0.24 eV lower). Here k is in the reciprocal axes of the conventional cell. Valleys with a barrier of under 15 meV between them count as one.", "The highest power factor is sought among the dopings of 10¹⁷ to 10²¹ per cm³ that give the coefficient the carriers' own sign, and leave the Fermi level within 0.5 eV of the gap. At 300 K its coefficient is under 100 μV/K in size, so the carriers' own conduction of heat would leave a poor thermoelectric."], "on_the_method": {"known_error": "In our only tests with gaps over 1 eV in r²SCAN, on three oxides and TiCoSb, whose gaps reach 2.2 eV, it fell short of all 14 measured coefficients, typically by a third."}}, "run_times": {"this_property": ["r²SCAN single point, 2 runs (18 atoms): 11 s (3×3×3 k-mesh) and 15 s (75 k-points) on 4 vCPUs (AMD EPYC).", "r²SCAN single point with band energies (18 atoms, 3×3×3 k-mesh, bands at 38 k-points): 11 s on 16 vCPUs (AMD EPYC).", "r²SCAN single point with band energies (18 atoms, 3×3×3 k-mesh, bands at 17 k-points): 19 s on 4 vCPUs (AMD EPYC).", "r²SCAN+SOC single point with band energies, 4 runs (18 atoms, 3×3×3 k-mesh): from 15 s (bands at 4 k-points) to 61 s (bands at 70 k-points) on 16 vCPUs (AMD EPYC), summing to 2.2 min.", "Gaussian-process model of a hybrid's correction to the bands, 3 runs: 2 s each on 4 vCPUs (AMD EPYC), summing to 6 s.", "HSE06+SOC single point with band energies, 2 runs (18 atoms, 2×2×2 k-mesh, light settings): 1.9 min (bands at 12 k-points) and 3.0 min (bands at 18 k-points) on 32 vCPUs (AMD EPYC).", "BoltzTraP2, band interpolation and Boltzmann transport (18 atoms, 18 bands, 83 irreducible k-points): 4 s on 4 vCPUs (AMD EPYC).", "BoltzTraP2, band interpolation and search for valleys (18 atoms, 18 bands, 83 irreducible k-points): 3 s on 4 vCPUs (AMD EPYC).", "Together these used 3.3 vCPU-hours."]}}